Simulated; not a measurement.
{"step": "CH3C(CH2)C(CH3)CH2O* + O* → CH3C(CH2)C(CH3)CHO* + OH*", "face": "Ru(10-15)", "about": "Part of a network of reactions for the thermal atomic layer deposition of Ru on itself. The slab was cut from the crystal at rev-vdW-DF2's lattice (a = 2.711, c = 4.276 Å), and is 7.2 Å thick, with its lowest 50% of atoms held. It has narrow (0001) terraces, between steps of both close-packed sorts. In rev-vdW-DF2's tests of this slab with Cl, CO and an adatom, a finer k-mesh than the energies' moved an energy of adsorption by up to 0.01 eV (0.6%), a wider cell (where the site was the same) by 0.01 eV (0.6%), and more held layers by 0.13 eV (7.0%), where the percentages are of those energies' mean size.", "method": "Plane-wave PAW DFT in our DFT code. rev-vdW-DF2 made the structures and vibrations, from starts that learned potentials proposed, and r²SCAN+rVV10, optB88-vdW and RPBE are single points on those structures. optB88-vdW is close kin to rev-vdW-DF2, so their agreement shows little, and RPBE has no dispersion, so it binds large fragments too weakly. A star marks what is adsorbed. Each fragment is alone in its cell on a clean face, where a film that grows is crowded and rough. Energies are electronic, with no zero-point energy unless they say so. The slab is Ru80, with its lowest 40 atoms held, in a cell of 1.35 nm² by 25 Å, with a dipole correction. Its k-mesh is 2×2 shifted for structures and 3×3 for energies, which are extrapolated from a Gaussian smearing of 0.2 eV. Each energy had a search for lower electronic states. rev-vdW-DF2's also tested for a magnet, and the other methods have spin only where it found one. Wavenumbers are with the slab held still, so by the reduced mass the stretch of a bond to one of its atoms is too low, by up to about half where that atom is much the lighter. Reactants and products are each at their lowest found, and apart, from runs that aren't among those timed here. Atoms count as bonded within 1.22 times the sum of their covalent radii plus 0.1 Å, and hollows of different stacking aren't told apart.", "search": "The learned potential PET-MAD began 18 scans and 40 guesses with the bonds half made, and refined the lowest, which it also tried at 24 other places. Another learned potential climbed from 32 copies of the lowest tops. DFT tried 4 of the lowest paths, and a lower one may exist. Moves between sites and conformers are taken to be faster than the step. One calculator jumped between all these structures, which is the likely cause of any warning on its trajectory's energy.", "known_errors": ["Against 15 barriers of small molecules on Ru, Rh, Ir and NiAl, derived from measurements (three are those of functionals that match molecular beams, one of them RPBE), the mean absolute error was 0.41 eV (46% of the mean size) in rev-vdW-DF2, 0.50 (55%) in r²SCAN+rVV10, 0.35 (39%) in optB88-vdW and 0.16 (18%) in RPBE. On average rev-vdW-DF2 put the 7 from the gas 0.56 eV (77%) too low, the 5 splittings on the surface 0.29 eV (31%) too low and the 3 recombinations 0.28 eV (22%) too high. In rev-vdW-DF2, 29 differences between them of over 0.2 eV (0.87 on average) were 58% off, and 86% had the right sign. So rev-vdW-DF2 missed our pass mark (0.2 eV and 25%, with differences under 50% off and 85% right in sign). RPBE met it. Trends between faces are barely tested. No measured case had a halogen, a precursor or a large ligand, or was on Mo or a silicide.", "A random 162 steps were searched again on PET-MAD alone, about three times as hard and from another seed. In rev-vdW-DF2 its top was over 0.1 eV lower (about 14% of a typical barrier) in 24, and that much higher in 11. Only 10 of the lower ones were converged saddles that lead to the products, and those were at most 0.5 eV lower.", "As a test of the program alone, VASP made r²SCAN+rVV10 single points on the same structures for 1099 steps of smaller fragments without spin. Its barriers differed from our DFT code's by a mean 0.004 eV (0.6% of their mean size), and by at most 0.03."], "outcome": "The top is a saddle that was converged on DFT's forces, with a negative curvature along its mode. DFT relaxations from its two sides gave the structures before and after it. Those could stop at 0.05 eV/Å, so either may be a shelf and no true minimum.", "top_above_the_reactants_eV": {"rev-vdW-DF2": 1.75, "r²SCAN+rVV10": 1.73, "optB88-vdW": 1.83, "RPBE": 2.13, "range": "0.40 eV, 22% of their mean size (0.10 eV without RPBE)"}, "reaction_energy_eV": {"rev-vdW-DF2": -0.37, "r²SCAN+rVV10": -0.44, "optB88-vdW": -0.32, "RPBE": -0.36, "range": "0.12 eV, 32% of their mean size (0.12 eV without RPBE)", "signs": "agree"}, "rates": {"about": "By transition-state theory, at kT/h over the highest in free energy of the top and the two sides, with no tunnelling, diffusion or count of equivalent paths. Where two fragments meet, a constant is per site, and is to be multiplied by both coverages. The adsorbate's atoms vibrate harmonically on a rigid slab, with imaginary modes and those under 50 cm⁻¹ raised to that, which understates the entropy of what is loosely bound.", "°C": [200, 300, 400], "forward": {"rev-vdW-DF2_zero_point_change_to_the_top_eV": -0.15, "rev-vdW-DF2_prefactor_over_the_top_at_300_°C_per_s": "3.2e+12", "log10_rate_constant_per_s": {"rev-vdW-DF2": [-4.6, -1.6, 0.6], "r²SCAN+rVV10": [-4.3, -1.3, 0.8], "optB88-vdW": [-5.4, -2.3, -0.1], "RPBE": [-8.6, -4.9, -2.3], "range": [4.3, 3.6, 3.1], "range_without_RPBE": [1.1, 1.0, 0.9]}}, "backward": {"rev-vdW-DF2_zero_point_change_to_the_top_eV": -0.13, "rev-vdW-DF2_prefactor_over_the_top_at_300_°C_per_s": "1.1e+12", "log10_rate_constant_per_s": {"rev-vdW-DF2": [-9.2, -5.5, -3.0], "r²SCAN+rVV10": [-9.7, -5.9, -3.3], "optB88-vdW": [-9.5, -5.8, -3.1], "RPBE": [-13.1, -8.7, -5.6], "range": [3.9, 3.2, 2.6], "range_without_RPBE": [0.5, 0.4, 0.3]}}}, "in_rev-vdW-DF2": {"apart": {"CH3C(CH2)C(CH3)CH2O*": "C to 1 Ru (×3); O to 1 Ru", "O*": "O to 2 Ru", "CH3C(CH2)C(CH3)CHO*": "C to 1 Ru (×4); O to 1 Ru", "OH*": "O to 2 Ru"}, "along_the_path": {"before": {"eV_against_the_top_on_the_structures_mesh": -0.83, "parting_C14–H15_Å": 1.1, "forming_H15–O18_Å": 2.42, "bonded": "C to 1 Ru (×3); H to 1 Ru; O to 1 Ru; O to 3 Ru"}, "top": {"eV_against_the_top_on_the_structures_mesh": 0.0, "parting_C14–H15_Å": 1.35, "forming_H15–O18_Å": 1.24, "bonded": "C to 1 Ru (×2); O to 1 Ru; O to 3 Ru"}, "after": {"eV_against_the_top_on_the_structures_mesh": -0.29, "parting_C14–H15_Å": 1.92, "forming_H15–O18_Å": 1.01, "bonded": "C to 1 Ru (×2); O to 1 Ru; O to 3 Ru"}}, "at_the_top": {"bonds_to_the_slab_Å": {"C1–Ru(s)": [2.18], "C4–Ru(s)": [2.24], "O17–Ru(s)": [1.96], "O18–Ru(s)": [2.01, 2.06, 2.1]}, "own_bonds_Å": {"C1–C4": 1.45, "C4–C5": 1.51, "C4–C9": 1.43, "C9–C10": 1.5, "C9–C14": 1.43, "C14–H15": 1.35, "C14–O17": 1.36, "H15–O18": 1.24}, "bader_charge_e": -1.21, "bader_charges_e": {"C1": -0.15, "C4": -0.1, "C5": -0.05, "C9": -0.02, "C10": 0.02, "C14": 0.44, "O17": -1.03, "O18": -0.96}, "work_function_eV": {"clean": 4.87, "with_it": 4.23}, "d_band_centre_of_the_bonded_atoms_when_clean_eV": -1.45, "largest_move_of_a_slab_atom_Å": 0.15, "wavenumbers_cm-1": "1230i 66 83 110 136 174 205 236 247 317 331 335 361 367 390 421 464 473 548 608 664 710 735 877 899 921 947 973 978 1011 1100 1130 1144 1198 1253 1272 1315 1349 1364 1402 1409 1417 1424 1457 1463 2681 2874 2911 2927 2937 2970 3016 3021 3113", "structure_Å": "C1 0.00 0.00 1.85; H2 0.10 1.05 2.14; H3 0.91 -0.59 1.97; C4 -1.25 -0.69 2.11; C5 -1.18 -2.18 2.32; H6 -2.05 -2.73 1.92; H7 -1.11 -2.46 3.39; H8 -0.22 -2.60 1.90; C9 -2.48 -0.02 2.41; C10 -3.65 -0.84 2.88; H11 -3.94 -1.59 2.12; H12 -4.52 -0.21 3.08; H13 -3.40 -1.40 3.80; C14 -2.77 1.37 2.22; H15 -3.55 1.09 1.15; H16 -3.55 1.78 2.90; O17 -1.89 2.30 1.77; O18 -3.97 0.93 -0.01; Ru(s) -1.00 -0.20 -0.07; Ru(s) -1.31 2.54 -0.08; Ru(s) -3.37 -0.44 -1.47; Ru(s) -3.66 2.33 -1.49; Ru(s) -5.85 0.70 -0.67"}}, "run_times": ["a search for a fragment's poses with the learned potential PET-MAD (97 atoms): 877 s on 16 vCPUs (AMD EPYC).", "a search for a step's saddles with the learned potential PET-MAD (98 atoms): 1,031 s on 16 vCPUs (AMD EPYC).", "rev-vdW-DF2 search for a saddle and its ends in our DFT code, with the learned potential PET-MAD choosing the steps, 2 runs (98 atoms): 549 to 1,156 s each on 16 vCPUs (AMD EPYC).", "rev-vdW-DF2 relaxation of a slab in our DFT code (80 atoms): 45 s on 16 vCPUs (AMD EPYC).", "rev-vdW-DF2 single point on a slab in our DFT code, with a search for lower electronic states, 3 runs (80 to 98 atoms): 31 to 531 s each on 16 vCPUs (AMD EPYC).", "r²SCAN+rVV10 single point on a slab in our DFT code, with a search for lower electronic states, 2 runs (80 to 98 atoms): 170 to 542 s each on 16 vCPUs (AMD EPYC).", "optB88-vdW single point on a slab in our DFT code, with a search for lower electronic states, 2 runs (80 to 98 atoms): 45 to 70 s each on 16 vCPUs (AMD EPYC).", "RPBE single point on a slab in our DFT code, with a search for lower electronic states, 2 runs (80 to 98 atoms): 39 to 67 s each on 16 vCPUs (AMD EPYC).", "searches for saddles and their ends with a learned potential, and not DFT (98 atoms): 20 s on one shared H100.", "rev-vdW-DF2 force constants of an adsorbate by finite differences in our DFT code, 3 runs (98 atoms): 809 to 1,268 s each on 16 vCPUs (AMD EPYC)."]}